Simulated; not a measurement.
{"property": "capture of carriers at a defect's level", "host": "monoclinic HfO₂", "formula": "HfO2", "space_group": "P2_1/c", "defect": "Ti on a site of Hf", "symbol": "Ti_Hf", "level": "(+1/0)", "series": ["Capture at the levels of Ti_Hf in monoclinic HfO₂", "Capture at the (+1/0) level of Ti_Hf in monoclinic HfO₂, alone and with a neighbouring defect", "Capture at the (+1/0) level of defects on a site of Hf in monoclinic HfO₂", "Capture at the (+1/0) level of Ti on a cation's site, in several hosts"], "method": "Every value is calculated by DFT, and not measured, in our plane-wave PAW DFT code. Each is under its method's name: the screened hybrid HSE06; DD-r²SCAN, which is r²SCAN with a share of 1/ε∞ = 0.22 of unscreened exact exchange; the middle-range hybrid HISS; or plain r²SCAN, whose gap is too narrow. The cell has 144 sites, on r²SCAN's lattice, with one mean-value k-point and smooth cutoffs centred on 510 eV (HSE06 and HISS) and 540 eV (DD-r²SCAN and r²SCAN). Each charge's start came from a search of many sites, shapes and spins in r²SCAN and HSE06, on an earlier build. HSE06 relaxed those starts. To find two states that a downhill path joins, one charge's structure is then given the other charge and relaxed. Each method relaxed both states at those spins, and followed each along the line through the minima, with closed shells kept unpolarised. Lower electronic states were searched for at both minima's structures, and not at the other points. The points take a looser SCF tolerance than the default, which moved a test's energy by under 0.2 meV. Where the carrier leaves its orbital on the defect, the difference of the two curves is extended as a straight line. Levels have Kumagai and Oba's correction (Phys. Rev. B 89, 195205), and count from that method's own band edges. The ions beyond the cell are added, as a second vibration that a point charge displaces, to the relaxation energies, Huang–Rhys factors, light, barriers and cross-sections. Cross-sections follow Alkauskas, Yan and Van de Walle (Phys. Rev. B 90, 075202), on each method's anharmonic curves. All take HSE06's electron–phonon coupling with the bands within 26 meV of the edge, uncorrected for the cell's charge, and a point charge's Sommerfeld factor at HSE06's harmonic mean mass. That analysis is by our own code. There is no spin–orbit coupling, dispersion term, vibrational entropy or narrowing of the gap by vibrations.", "lab_check": {"result": "This kind missed most of the marks that were set before it was compared with measurements. Only its levels passed. The figures are HSE06's, mostly for Si, Ge and GaN, and no gate oxide or silicon nitride was checked.", "levels": "Passed in HSE06 and DD-r²SCAN, and missed in the other two. 55 of 57 were found, and missed by 0.13 eV on average (10% of the gap), and by up to 0.67. DD-r²SCAN's missed by 0.13, HISS's by 0.18 and r²SCAN's by 0.28. Differences within a host missed by 0.14 eV, which is 90% of their mean size, though those over 0.2 eV had the right sign in 93% of pairs. The only three in oxides (Ga₂O₃ and ZnO) were all about 0.4 eV too shallow (34 to 71% of their depth). HSE06's gaps of GaN and AlN are 8% too narrow, and the other hybrids' 5 to 16% too wide. Oxides' gaps may be further off.", "relaxation_energies": "Missed. 20 were too large by 0.17 eV on average (53% of the measured mean), as an offset and not a factor, and the other hybrids' were larger still. In GaN about 0.07 eV of that comes from how the measured ones are defined. Changes within a host were good to 28%, and those over 0.1 eV had the right sign in 96% of pairs. Ten phonon energies were 37% too low, largely as they leave out the ions beyond the cell.", "light": "Missed. All 16 energies were too low, by 0.45 eV on average (17%; DD-r²SCAN's missed by 12% and HISS's by 11%) and by up to 1.3 in ZnO, though changes over 0.2 eV within a host all had the right sign. Ten widths in GaN were within 11% on average, but their order was unreliable.", "cross_sections": "Missed badly. 30 of 44 got a value. The 16 that release under three times their relaxation energy were off by a median factor of 10, and by up to 10⁵. The other 14 were off by a median factor of about 6,000, and by up to 10¹⁰ or more, nearly all too low, as were all 7 at attractive centres.", "barriers": "Missed. The cross-sections' own had a value for only 11, which missed by 0.02 eV on average, or as much as their size. Of the 16 classical barriers on the curves, 8 were under 0.1 eV, and the rest were 0.12 to 2.3 eV. So a high barrier or a small cross-section here doesn't show that the real capture is slow."}, "known_error": "A random sample, of 69 levels of 25 defects, was repeated in HSE06 in a cell about twice as large, at one k-point. In gaps over 2 eV the levels moved by 0.3% of the gap on average, the relaxation energies by 1.5% of their mean and the barriers by 5% of theirs. In narrower gaps those were 1.3%, 7% and 27%, the last mostly in a few cases. Cross-sections typically moved under twofold, but at worst by over 10⁵ (in Ge). By the later, fuller set of those repeats, about one in nine distances between the minima, and one in seven Huang–Rhys factors, moved by 10% or more. Searching 26 crossings in all coordinates changed their barriers by about 20% of their mean, and lowered 5 by over 0.1 eV. In a small cell, VASP's HSE06 repeated 172 sums of the two relaxation energies to 0.3% of their mean in the wider gaps, and to 0.5% in the narrower. In one more it ended in another electronic state, and was 55% higher. A barrier that rests on an extended curve is rough. Searching 61 defects again, with three times the random moves, found a lower state at 7 of their 183 stable charges (4%).", "definitions": "Q is the mass-weighted distance along the straight line from the higher charge's minimum (x = 0) to the lower's (x = 1). A charge's relaxation energy is its energy at the other's structure above its own minimum. Its phonon energy is from the cell's curvature along Q about that minimum, and its Huang–Rhys factor counts the phonons in its relaxation. A barrier on the curves is the least classical energy at which the two states meet, with the carrier at its band's edge. Tunnelling or a crossing off the line can make a real activation energy far lower, and a repulsive centre's field adds to it. Marcus's is (released − λ)²/4λ, for the mean relaxation energy λ, where the two are within twofold. A capture is inverted if it releases more than the final charge's relaxation energy. Light's energies are vertical ones, between the level and that band's edge. They're given where they lie in the gap and both charges keep the carrier on the defect, and don't show that it glows. A width is at half height, for a Gaussian. It takes one vibration along the line for all those in the cell, and so is narrower than they would give wherever soft and stiff ones both take part. A cross-section is for direct capture by many phonons alone, into one final structure, and is the coefficient over √(3kT/m), with the density-of-states mass. It leaves out capture through excited or hydrogen-like states, other vibrations, Auger capture and light, so a real one can be far larger. The carrier is taken to be in its band, though many oxides trap holes by themselves. A host's atom between the sites, with an empty site beside it, has sometimes just swung aside by about 1 Å, with its bonds whole. A small v is a vacancy.", "notes_with_values_in_HSE06_unless_they_name_another_method": ["In this host HSE06 traps a hole with no defect, about 0.11 eV from its band's edge. So a defect binds one only by as much as its level is deeper than that.", "Some of these results are doubtful; see the notes after them."], "band_gap_eV": {"HSE06": 5.72, "DD-r²SCAN": 6.58, "HISS": 6.58, "r²SCAN": 4.59}, "level_above_valence_band_eV": {"HSE06": 0.32, "DD-r²SCAN": 0.81, "HISS": 0.84}, "distance_between_the_minima_u½Å": {"HSE06": 2.89, "DD-r²SCAN": 3.05, "HISS": 3.15}, "longest_move_of_an_atom_Å": {"HSE06": 0.22, "DD-r²SCAN": 0.23, "HISS": 0.24}, "part_of_each_relaxation_energy_from_ions_beyond_the_cell_eV": 0.28, "states": [{"charge": 1, "net_spin_μB": 1, "structure_in_HSE06": "One Ti lies on a 7-fold site of Hf, with 7 O at 1.87 to 2.23 Å.", "relaxation_is_a_rough_one_from_an_extended_curve_in": "HSE06, DD-r²SCAN and HISS", "relaxation_energy_eV": {"HSE06": 1.07, "DD-r²SCAN": 1.29, "HISS": 1.42}, "phonon_energy_meV": {"HSE06": 30, "DD-r²SCAN": 31, "HISS": 32}, "Huang_Rhys_factor": {"HSE06": 30.0, "DD-r²SCAN": 36.0, "HISS": 38.0}}, {"charge": 0, "net_spin_μB": 0, "structure_in_HSE06": "One Ti lies on a 7-fold site of Hf, with 7 O at 1.86 to 2.32 Å.", "relaxation_energy_eV": {"HSE06": 1.3, "DD-r²SCAN": 1.41, "HISS": 1.51}, "phonon_energy_meV": {"HSE06": 33, "DD-r²SCAN": 33, "HISS": 33}, "Huang_Rhys_factor": {"HSE06": 34.0, "DD-r²SCAN": 37.0, "HISS": 40.0}}], "electron_capture": {"reaction": "Ti_Hf(+1) + e⁻ → Ti_Hf(0)", "centre": "attractive", "energy_released_eV": {"HSE06": 5.4, "DD-r²SCAN": 5.77, "HISS": 5.74}, "barrier_on_the_curves_eV": {"HSE06": "over 2.5", "DD-r²SCAN": "over 2.5", "HISS": "over 2.5"}, "Marcus's_barrier_eV": {"HSE06": "over 2.5", "DD-r²SCAN": "over 2.5", "HISS": "over 2.5"}, "emitted_light_eV": {"HSE06": 4.09, "DD-r²SCAN": 4.37, "HISS": 4.23}, "its_width_at_0_K_eV": {"HSE06": 0.56, "DD-r²SCAN": 0.57, "HISS": 0.58}, "doubts_on_the_cross_section": "In HSE06 the capture releases over three times its relaxation energy, where one vibration gives far too little, and other routes usually take over. The coupling along the line is very weak, as it is where symmetry forbids it, so other vibrations, or a band just past the edge, may carry the capture. An attractive centre often captures much faster through its hydrogen-like states.", "direct_multiphonon_cross_section_at_300_K_cm²": {"HSE06": "under 1e-24", "DD-r²SCAN": "under 1e-24", "HISS": "under 1e-24"}, "in_HSE06": {"coupling_eV_per_u½Å": 0.0001, "coupling_taken_at": "Ti_Hf(+1)", "Sommerfeld_factor_at_300_K": 10.0}}, "hole_capture": {"reaction": "Ti_Hf(0) + h⁺ → Ti_Hf(+1)", "centre": "neutral", "energy_released_eV": {"HSE06": 0.32, "DD-r²SCAN": 0.81, "HISS": 0.84}, "barrier_rests_on_an_extended_curve_in": "HSE06, DD-r²SCAN and HISS", "barrier_on_the_curves_eV": {"HSE06": 0.14, "DD-r²SCAN": 0.05, "HISS": 0.07}, "Marcus's_barrier_eV": {"HSE06": 0.16, "DD-r²SCAN": 0.05, "HISS": 0.07}, "absorbed_light_that_frees_the_carrier_eV": {"HSE06": 1.63, "DD-r²SCAN": 2.21, "HISS": 2.34}, "doubts_on_the_cross_section": "A value over 1.4e-14 cm² passes what s-wave scattering allows at 300 K, so it only shows that the capture is very fast.", "direct_multiphonon_cross_section_at_300_K_cm²": {"HSE06": 6e-16, "DD-r²SCAN": 2.3e-14, "HISS": 1.2e-14}, "its_range_among_the_hybrids_in_decades": 1.6, "in_HSE06": {"coupling_eV_per_u½Å": 0.068, "coupling_taken_at": "Ti_Hf(+1)", "Sommerfeld_factor_at_300_K": 1.0, "coefficient_at_300_K_cm³_per_s": 4e-09, "cross_section_cm²": {"150 K": 7.8e-17, "450 K": 1.6e-15}, "its_activation_energy_near_300_K_eV": 0.07}}, "agreement_between_methods": {"the_level_lies": {"in the gap's lower half": "HSE06, DD-r²SCAN and HISS"}, "the_lower_barrier_on_the_curves_is": {"the hole's": "HSE06, DD-r²SCAN and HISS"}, "the_electron's_capture_is": {"inverted": "HSE06, DD-r²SCAN and HISS"}, "the_hole's_capture_is": {"not inverted": "HSE06, DD-r²SCAN and HISS"}, "range_of_λ_among_the_hybrids_as_percent_of_its_mean": 21}, "atoms_in_HSE06": {"orbital_that_takes_the_carrier": "By Löwdin's projections at x = 0.5 and one k-point, which can make like atoms differ, it has 56% on O4 (mostly p), 10% on O1 (mostly p), 5% on O10 (mostly p) and 5% on O8 (mostly p), and 5% on the half of the atoms that is furthest from the defect.", "bonds_and_near_distances_that_change_most_Å_from_+1_to_0": ["O6–Ti1 2.120 → 2.309", "O4–Ti1 2.064 → 1.903", "O2–Ti1 1.965 → 2.111", "Hf2–O4 2.232 → 2.092", "O11–Hf2 2.128 → 2.238", "Hf1–O4 2.272 → 2.163"], "columns": "atom | place at x = 0, in Å from the defect's middle | move to x = 1, in Å | moments at x = 0 and 1, in μB | Bader charges likewise", "nearest_atoms": ["Ti1 | 0.00 0.00 0.00 | -0.21 -0.07 -0.04 | -0.02 0.00 | 2.42 2.43", "O1 | -1.26 1.22 0.67 | 0.01 0.09 0.00 | 0.08 0.00 | -1.24 -1.28", "O2 | 1.43 0.98 -0.93 | -0.03 -0.02 -0.02 | 0.00 0.00 | -1.35 -1.38", "O3 | 0.54 -1.48 1.34 | -0.03 -0.03 0.00 | 0.00 0.00 | -1.36 -1.38", "O4 | -1.68 -1.17 -0.24 | -0.06 0.01 -0.04 | 0.77 0.00 | -0.82 -1.29", "O5 | -0.82 0.54 -1.82 | -0.02 -0.01 -0.01 | 0.01 0.00 | -1.31 -1.31", "O6 | 1.03 0.95 1.59 | -0.01 0.00 0.04 | 0.00 0.00 | -1.37 -1.38", "O7 | 0.95 -1.63 -1.21 | 0.03 -0.04 -0.03 | 0.02 0.00 | -1.38 -1.39", "Hf1 | -2.56 -0.49 -2.23 | 0.00 -0.05 0.04 | 0.00 0.00 | 2.77 2.77", "O8 | -1.41 -2.04 -2.85 | 0.01 0.00 -0.06 | 0.04 0.00 | -1.35 -1.36", "O9 | -2.27 -2.03 2.28 | 0.01 -0.01 0.02 | 0.02 0.00 | -1.35 -1.36", "O10 | -1.28 -3.72 0.65 | 0.00 -0.06 0.04 | 0.04 0.00 | -1.34 -1.36", "Hf2 | -3.07 -2.77 0.47 | 0.08 0.08 -0.04 | 0.01 0.00 | 2.77 2.77", "O11 | -4.08 -4.24 1.63 | 0.00 0.00 -0.01 | 0.00 0.00 | -1.40 -1.41"]}, "curves_in_HSE06": {"columns": "x | Q in u½Å | the cell's energy in eV above its own minimum, of Ti_Hf(+1) | of Ti_Hf(0). Brackets mark a point that the curve leaves out, as one charge's electrons are changing their state there or before it, and a dash one that wasn't obtained.", "points": ["-1.58 | -4.58 | 2.611 | 6.614", "-1.18 | -3.42 | 1.410 | 4.711", "-0.79 | -2.28 | 0.612 | 3.187", "-0.41 | -1.19 | 0.161 | 2.002", "0.00 | 0.00 | 0.000 | 1.020", "0.25 | 0.72 | 0.054 | 0.581", "0.50 | 1.45 | 0.196 | 0.262", "0.75 | 2.17 | (0.346) | 0.067", "1.00 | 2.89 | (0.352) | 0.000", "1.36 | 3.95 | (0.485) | 0.149", "1.73 | 5.00 | (0.923) | 0.614", "2.08 | 6.03 | (1.696) | 1.417", "2.44 | 7.06 | (2.870) | 2.622"]}, "repeats": {"HSE06_in_96_sites_at_one_k_point": {"note": "A relaxation energy is a rough one, from an extended curve.", "level_above_valence_band_eV": 0.33, "distance_u½Å": 2.88, "relaxation_energies_eV": [1.08, 1.31], "barriers_eV": {"electron": "over 2.5"}}, "HSE06_in_288_sites_at_one_k_point": {"note": "A relaxation energy is a rough one, from an extended curve.", "level_above_valence_band_eV": 0.32, "distance_u½Å": 2.95, "relaxation_energies_eV": [1.06, 1.31], "barriers_eV": {"electron": "over 2.5"}, "cross_sections_at_300_K_cm²": {"electron": "under 1e-24", "hole": 3.6e-16}}}, "host_crystal": {"primitive_cell_Å": ["5.1136 0.0000 -0.0068", "0.0000 5.1816 0.0000", "-0.8647 0.0000 5.2237"], "supercell_matrix": [[-1, 2, -1], [1, 2, 1], [2, -1, -1]], "nearest_image_Å": 12.4, "means_over_directions_in_r²SCAN": {"optical_permittivity": 4.55, "static_permittivity": 17.6, "mean_longitudinal_optical_phonon_meV": 83}, "masses_of_one_band_and_valley_in_HSE06": {"electron": {"density_of_states": 1.6, "harmonic_mean": 1.3}, "hole": {"density_of_states": 3.1, "harmonic_mean": 2.7}}}, "notes_on_the_results": {"notes_with_values_in_HSE06_unless_they_name_another_method": ["In DD-r²SCAN the curves leave out one or more points at or between the minima, from where the energy or slope breaks from their trend, so barriers beyond that are less sure.", "In r²SCAN a carrier spread over the cell on relaxing, so there are no values.", "With no defect, this host traps two holes in HSE06 as an O–O bond, and this level is little deeper than that, if at all. "]}, "run_times": ["HSE06 relaxation and search for lower electronic states in our DFT code, 3 runs (144 atoms): 33 to 41 s each on one H200.", "HSE06 in our DFT code: both charges' relaxations, the points of both curves, and the searches for lower electronic states, 3 runs (96 to 288 atoms): 203 to 995 s each on one H200.", "HSE06 relaxation of the perfect supercell, and band edges in the primitive cell, in our DFT code, 3 runs (96 to 288 atoms): 12 to 42 s each on one H200.", "HSE06 electron–phonon couplings with the band edges in our DFT code, 2 runs (144 to 288 atoms): 126 to 496 s each on one H200.", "DD-r²SCAN in our DFT code: both charges' relaxations, the points of both curves, and the searches for lower electronic states (144 atoms): 345 s on one H200.", "DD-r²SCAN relaxation of the perfect supercell, and band edges in the primitive cell, in our DFT code (144 atoms): 17 s on one H200.", "HISS in our DFT code: both charges' relaxations, the points of both curves, and the searches for lower electronic states (144 atoms): 346 s on one H200.", "HISS relaxation of the perfect supercell, and band edges in the primitive cell, in our DFT code (144 atoms): 49 s on one H200.", "r²SCAN in our DFT code: both charges' relaxations, the points of both curves, and the searches for lower electronic states (144 atoms): 630 s on 32 vCPUs (AMD EPYC).", "r²SCAN relaxation of the perfect supercell, and band edges in the primitive cell, in our DFT code (144 atoms): 20 s on 32 vCPUs (AMD EPYC)."]}